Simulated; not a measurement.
{"formula": "CaCu5In7", "space_group": "Imm2", "property": "orbital make-up of the electronic states", "method": {"name": "r²SCAN, with Löwdin's projections of the states", "program": "our DFT code", "known_error": "In our tests on 61 crystals, our DFT code and VASP agreed within 0.05 eV on a centre and 1 point on a share nine times in ten, but another choice of orbitals often changes a share by 10 to 60% of itself, and typically moves a centre by 0.1 eV, or by 0.3 for an early metal's d and 0.7 for a metal's p."}, "notes": ["Our DFT code projects the states on free atoms' orbitals, made orthogonal by Löwdin's method, and our own script averages over energy, so counts and shares are approximate.", "A shell's centre is the mean energy of the middle 80% of its filled states, over all its element's atoms, and its marks are the means around their 10% and 90% points. Its count includes its share of the bonds, so a formally empty shell has one too.", "Energies are from the Fermi level, and states are counted down to −12 eV, or −17 for In 5s and In 5p. A shell may have gaps between its marks, so its centre is a mean and needn't be a level. Weight in a distant band can pull a mark far out, and the centre too.", "Densities of states are of both spins, and are converged to about 5%, except beside narrow peaks and in dips. Those at the Fermi level are averaged over about 0.1 eV, so beside a steep edge they take in its tail.", "The rest of the states lies in shells that aren't named, such as most elements' outer s, or in no orbital, as between the atoms. Most metals' empty p shells aren't projected on, so their neighbours' counts and shares take in part of that weight.", "The empty d shell of Ca is projected on for the shares, and not for the counts.", "The d shell of Ca is wide enough to take in part of the neighbours' states, so its weight at the Fermi level can be too high.", "These states are calculated without spin–orbit coupling, which would split In 5p."], "structure": {"cell": {"a": 5.55, "b": 9.382, "c": 9.383}, "sites": [["Ca", "2a", 0, 0, 0], ["Cu", "2b", 0, 0.5, 0.2663], ["Cu", "8e", 0.2431, 0.2436, 0.7521], ["In", "2a", 0, 0, 0.3465], ["In", "2a", 0, 0, 0.6656], ["In", "2b", 0, 0.5, 0.7333], ["In", "4d", 0, 0.3031, 0.4889], ["In", "4d", 0, 0.3383, 0.0159]], "relaxed_in": "r²SCAN", "starting_structure": "a calculated one from the Alexandria database"}, "values": {"filled_shells": {"Cu 3d": {"electrons_per_atom": 9.8, "centre_eV": -3.37, "lower_mark_eV": -4.2, "upper_mark_eV": -2.5}, "In 5s": {"electrons_per_atom": 1.2, "centre_eV": -5.88, "lower_mark_eV": -9.4, "upper_mark_eV": -1.5}, "In 5p": {"electrons_per_atom": 2.4, "centre_eV": -3.67, "lower_mark_eV": -8.0, "upper_mark_eV": -0.8}}, "states_at_the_fermi_level_per_eV_per_atom": 0.29, "mean_states_per_eV_per_atom_in_ranges_from_the_fermi_level": {"−1.5 to 0 eV": 0.33, "−0.3 to 0 eV": 0.26, "0 to 0.3 eV": 0.27, "0 to 1.5 eV": 0.29}, "shares_at_the_fermi_level_percent": {"In 5p": 50, "In 5s": 18, "Cu 3d": 10, "Ca 3d": 9, "the rest": 13}, "states_at_the_fermi_level_per_eV_per_atom_of_its_element": {"Ca 3d": 0.32, "Cu 3d": 0.077, "In 5s": 0.096, "In 5p": 0.27}}, "ground_state": {"method": "r²SCAN", "program": "our DFT code", "energy_above_hull_meV_per_atom": 60, "magnetic_order": "none"}, "notes_on_the_results": {"notes": ["Within 1.5 eV of the Fermi level the density of states, per eV and atom and averaged over about 0.1 eV, is highest (0.43) at −1.25 eV. Within 1.5 eV of the Fermi level it is lowest (0.24) at −0.30 eV."]}, "run_times": {"this_property": ["Our DFT code, r²SCAN single point with density of states, 2 runs (13 atoms, 8×8×8 k-mesh, 14×14×14 k-mesh for the density of states): 2.6 to 4.5 min each on 16 vCPUs.", "Of these, the runs added for the analysis of the shells (methods run: r²SCAN) used 71 vCPU-minutes.", "Of these, the runs added for the analysis of the Fermi level (methods run: r²SCAN) used 42 vCPU-minutes.", "A calculation may also rest on runs that weren't added for it."]}}